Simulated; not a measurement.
{"formula": "VMnCoGa", "space_group": "P-43m", "property": "electric field gradients and quadrupole couplings", "method": {"name": "r²SCAN", "program": "dft", "known_error": "In our tests on 74 crystals, none a known magnet or with a U, 83 quadrupole couplings lay typically 10% from the measured ones, but small ones can be far off, and in four salts with nearly degenerate d orbitals Fe's Mössbauer splittings were mostly 1.6 to 3 times too large."}, "notes": ["The gradients are for atoms at rest. Vzz is the tensor's principal value of largest size. A coupling is the size of eQVzz/h, for the isotope's tabulated quadrupole moment Q (Stone, IAEA, INDC(NDS)-0833, 2021). A site's number counts its element's sites in the structure's order.", "The gradients are those of the magnetic state, whose order, uneven filling of the orbitals or slight distortion can give a site a gradient or an asymmetry that the structure's symmetry forbids. Where it makes a site's atoms differ, the largest is given. An NQR line leaves out the hyperfine field of that order, which would split it.", "The remaining notes are on the crystal's structure and ground state.", "r²SCAN puts the magnetic metals Cr, Fe and Co too low in energy beside many of their compounds, so one that has been made can seem unstable, most of all where that element is among its competing phases.", "r²SCAN can give a metal moments that are too large, or that the real one lacks, and can choose the wrong order."], "structure": {"cell": {"a": 5.814}, "sites": [["V", "4e", 0.2514, 0.2514, 0.2514], ["Mn", "1a", 0, 0, 0], ["Mn", "3d", 0.5, 0, 0], ["Co", "1b", 0.5, 0.5, 0.5], ["Co", "3c", 0, 0.5, 0.5], ["Ga", "4e", 0.7429, 0.7429, 0.7429]], "relaxed_in": "r²SCAN", "starting_structure": "a calculated one from the Materials Project"}, "values": {"sites": {"V": {"Vzz_1e21_V_per_m2": -0.45, "asymmetry": 0.0, "isotope": "51V", "quadrupole_coupling_size_MHz": 0.57, "highest_NQR_line_MHz": 0.122}, "Mn1": {"Vzz_1e21_V_per_m2": 0.0}, "Mn2": {"Vzz_1e21_V_per_m2": -0.74, "asymmetry": 0.0, "isotope": "55Mn", "quadrupole_coupling_size_MHz": 5.89, "highest_NQR_line_MHz": 1.77}, "Co1": {"Vzz_1e21_V_per_m2": 0.0}, "Co2": {"Vzz_1e21_V_per_m2": -2.06, "asymmetry": 0.0, "isotope": "59Co", "quadrupole_coupling_size_MHz": 20.9, "highest_NQR_line_MHz": 4.48}, "Ga": {"Vzz_1e21_V_per_m2": -0.35, "asymmetry": 0.0, "Vzz_axis": "along ⟨111⟩ (along its bonds to Co and Mn)", "isotope": "69Ga", "quadrupole_coupling_size_MHz": 1.44, "highest_NQR_line_MHz": 0.719}}}, "ground_state": {"method": "r²SCAN", "program": "dft", "energy_above_hull_meV_per_atom": 53, "magnetic_order": "ferrimagnetic"}, "notes_on_the_results": {"notes": ["Among the atoms of Ga, Vzz lies along 4 different directions.", "By Löwdin's projections, Ga's p orbital along the axis of Vzz holds 0.98 electrons, and the two across it 0.98 each on average. These counts move charge from anions to cations, so they compare only between sites with like neighbours, and to about 0.03 electron. In our tests an imbalance of under 0.2 electron followed the gradient poorly.", "At V, Mn2 and Co2, a coarser mesh of k-points may change the gradient by up to a quarter, or by 0.04 × 10²¹ V/m² where it is small."]}, "run_times": {"this_property": ["r²SCAN single point with electric field gradients, 2 runs (16 atoms, spin-polarised): 53 s (500 k-points) and 1.7 min (11×11×11 k-mesh) on 16 vCPUs (AMD EPYC).", "r²SCAN single point (16 atoms, 500 k-points, spin-polarised): 55 s on 16 vCPUs (AMD EPYC).", "Together these used 56 vCPU-minutes."]}}